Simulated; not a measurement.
{"formula": "VRu", "space_group": "Pm-3m", "property": "magnetocrystalline anisotropy and orbital moments", "method": {"name": "r²SCAN with spin–orbit coupling, by second variation with a local stand-in for r²SCAN's exchange–correlation kernel in the spins' response", "program": "dft", "known_error": "We haven't tested its orbital moments against measurements."}, "notes": ["Orbital moments are means over a site's atoms, within atomic spheres, in second variation, and positive where parallel to the atom's spin.", "The finest k-mesh has 1,372 points, with 29 empty bands and a smearing of 0.1 eV.", "The remaining notes are on the crystal's structure and ground state.", "A real form can lie above another if it is made at high pressure or temperature. DFT can also misrank two forms, as r²SCAN puts rutile above anatase, and hcp Co above bcc.", "r²SCAN can give a metal moments that are too large, or that the real one lacks, and can choose the wrong order."], "structure": {"cell": {"a": 2.997}, "sites": [["V", "1a", 0, 0, 0], ["Ru", "1b", 0.5, 0.5, 0.5]], "relaxed_in": "r²SCAN", "starting_structure": "a calculated one from the Materials Project"}, "values": {"anisotropy_constant_MJ_per_m3": null, "spin_magnetisation_T": 0.36, "orbital_moments_μB": {"spins along a": {"V": -0.005, "Ru": 0.013}}}, "ground_state": {"method": "r²SCAN", "program": "dft", "energy_above_hull_meV_per_atom": 16, "magnetic_order": "ferromagnetic"}, "notes_on_the_results": {"notes": ["Spin–orbit coupling is added to the collinear state by second variation. In r²SCAN the spin moments within atomic spheres are V 0.94, Ru −0.20 μB.", "The crystal and its order are cubic, so to second order in the coupling no direction is favoured. The fourth-order constant that is left isn't calculated. In a metal it is usually some hundredths of a MJ/m³, but can be much more where an atom has a large orbital moment.", "The remaining notes are on the crystal's structure and ground state.", "Another structure of this formula, one from OQMD in space group Pmma, lies 6 meV per atom below the crystal."]}, "run_times": {"this_property": ["r²SCAN single point with force-theorem magnetic anisotropy (2 atoms, 1,372 k-points, spin-polarised): 5 s on 4 vCPUs (AMD EPYC)."]}}